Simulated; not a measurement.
{"formula": "W2O5", "space_group": "P2/m", "property": "plasma frequency and Fermi velocity", "method": {"name": "r²SCAN+U (U = 3 eV on W)", "program": "The DFT code and BoltzTraP2 26.3.1", "known_error": "In our tests on 28 metals, its plasma frequencies missed the measured ones by 13% in the median and were mostly too high, most of all in the magnets Fe and FeSn, at 1.7 and 2.6 times the measured."}, "notes": ["BoltzTraP2 interpolated the bands from 397 irreducible k-points. The sums over the Fermi surface are at 300 K, without spin–orbit coupling. The plasma frequency is Drude's, unscreened. All electrons are taken to have one mean free path λ, which isn't calculated. Correlations that make electrons heavier are left out.", "These figures depend on the U, and this method can leave a real Mott insulator metallic.", "These are the figures of the magnetic order that is given, and can change much with that order.", "The remaining notes are on the crystal's structure and ground state.", "The magnetic orders were compared without spin–orbit coupling, which is strong on W, and can change which is lowest.", "r²SCAN+U can choose the wrong magnetic order, or give one to a crystal that really has none.", "A U can give moments to a compound with one d electron that really has none, as it does the metal SrVO₃, and VO₂, whose ions really pair.", "With a U, an order of the d orbitals can distort a crystal far more than it really does."], "caution": "Some of these results are doubtful; see the notes after them.", "values": {"plasma_frequency_eV": 3.35, "rms_fermi_velocity_1e5_m_per_s": 6.61, "resistivity_times_mean_free_path_1e-16_ohm_m2": 31.8, "lowest_plasma_frequency_eV": 0.22, "highest_plasma_frequency_eV": 5.78, "resistivity_times_mean_free_path_along_best_axis_1e-16_ohm_m2": 10.8, "resistivity_times_mean_free_path_along_worst_axis_1e-16_ohm_m2": null}, "structure": {"cell": {"a": 6.686, "b": 3.794, "c": 7.784, "beta": 107.44}, "sites": [["W", "2m", 0.1946, 0, 0.177], ["W", "2m", 0.2122, 0, 0.6771], ["O", "2m", 0.1314, 0, 0.4154], ["O", "2m", 0.1305, 0, 0.9009], ["O", "2m", 0.4929, 0, 0.7493], ["O", "2n", 0.1972, 0.5, 0.1762], ["O", "2n", 0.1998, 0.5, 0.6755]], "relaxed_in": "r²SCAN+U (U = 3 eV on W)", "starting_structure": "a calculated one from the Alexandria database"}, "ground_state": {"method": "r²SCAN+U", "program": "dft", "energy_above_hull_meV_per_atom": 46, "magnetic_order": "antiferromagnetic"}, "notes_on_the_results": {"notes": ["The plasma frequency is 5.78 eV along b, 0.47 at 9° from c and 0.22 at 9° from the normal to the bc plane, with a root mean square of 3.35. On their own k-mesh, these sums have 0.13 states per eV and atom at the Fermi level.", "The resistivity times λ is 10.8 × 10⁻¹⁶ Ω m² along b, 709 at 7° from c and 4000 at 7° from the normal to the bc plane, with a harmonic mean of 31.8. A product of over 999 isn't given as a value, since it is only rough, and the k-mesh's noise can make it far too low.", "Its free electrons move almost only along one direction. Such a metal often opens a gap by a Peierls distortion, which needs a larger cell or less symmetry than the relaxation allows.", "The remaining notes are on the crystal's structure and ground state.", "The crystal's relaxation began in space group Cmm2 with 7 atoms in the primitive cell, and didn't keep that symmetry.", "One compound that might be among its lowest competing phases, W₈O₂₁ (from the Materials Project, space group Pbam, with 116 atoms in its primitive cell), went uncalculated, so the energy above the hull may be too low.", "A U works against bonds between atoms of Mo or W, and favours moments in their place. In this crystal, atoms of Mo or W have moments, and their polyhedra share edges or faces. Not all such neighbours really bond. But if these do, their moments, their couplings and the gap may be false, and a form with shorter bonds may be more stable. An oxide may also seem much more stable than it is: of 36 with such moments, the U lowered the energy above the hull in 28, and by over 100 meV per atom in 11.", "The crystal comes out as a metal with its U, which suits insulators: a U favours moments, and an order of charges or orbitals that would open a gap can be missed."]}, "run_times": {"this_property": ["r²SCAN+U single point with band energies, 5 runs (28 atoms, 280 k-points, spin-polarised): from 49 s (bands at 59 k-points) to 1.9 min (bands at 397 k-points) on 16 vCPUs (AMD EPYC), summing to 7.5 min.", "BoltzTraP2, band interpolation and Boltzmann transport, 3 runs (28 atoms, 16 bands): from 4 s (59 irreducible k-points) to 6 s (397 irreducible k-points) on 4 vCPUs (AMD EPYC), summing to 15 s.", "Together these used 2.0 vCPU-hours."]}}